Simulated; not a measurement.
{"step": "In–H → bare In + H in a nearby bond, in a cell of charge +1", "site": "a dangling bond on In, backed by two P and one O", "place": "0.9 Å into the InP from interface 2, the lower cation-terminated (001) face of InP under HfO₂", "stack": "HfO₂ on In-terminated InP(001)", "series": ["H that leaves one passivated site, to end in a nearby bond (at H110, a dangling bond on In, backed by two P and one O) in a stack of HfO₂ on In-terminated InP(001), by the charge"], "model": "The clean cell has 221 atoms and is 11.8 × 11.8 Å in the plane. It repeats 16 Å of InP and 12 Å of amorphous HfO₂, with no vacuum. The cell is a periodic stack of 16 Å of InP(001), at its own r²SCAN lattice in the plane, and 12 Å of amorphous HfO₂, of about 9.7 g/cm³. The channel's two faces have 36 In–O and 2 In–H bonds. Two of the crystal's own bonds beside them have opened. The film has just enough oxygen to close every shell. The learned potentials NEP89 and PET-MAD melted the film and cooled it over about 160 ps, with restraints that kept the faces' chosen bonds, the layers and a small dipole, and kept it from crystallising. It was chosen from several such quenches for a clean gap and a weak field in the channel, in r²SCAN. r²SCAN made and undid 24 defects in it, to let it settle, and relaxed its atoms and its period. A real interface has many local structures, and this is only one model.", "method": "Plane-wave PAW DFT in our DFT code, with waves that fade out about a cutoff of 510 eV and end at 561, the one k-point (¼, ¼, ¼) and 0.01 eV of Gaussian smearing. A model of springs sketched routes for this step, with its possible partners and the sides from which they meet. A learned potential followed those, and proposed 4 routes. The meta-GGA r²SCAN took a single point at each one's top, and relaxed the ends of each, with all atoms free in a fixed lattice. It ran a climbing-image nudged elastic band of five inner images on 2 of them, and the one with about the lowest top is given, with a preference for the named bonds and for low ends. That path dipped under an end, so it was run again from the dip. The screened hybrid HSE06 then relaxed that route's ends and band again. The values in the double range-separated hybrid HISS are single points on HSE06's structures. A charge's periodic images are removed by this study's own solution of Komsa and Pasquarello's model for layered dielectrics. A band edge is the bulk's in the same functional, lined up by the potential in its layer. Every functional's start, top and end were solved with a search for lower electronic states. This is one step at one site of one model, and another mechanism can be lower. The energies have no vibrations, tunnelling or temperature.", "known_errors": "Against 10 measured activation energies of H₂'s reaction with dangling bonds and of the H's loss, with zero-point terms, HSE06 was 0.35 eV off on average (16% of their size). That missed our marks, but beat predicting no change between like cases. The others' mean misses were: HISS 0.36 eV (17%), r²SCAN 0.39 eV (18%). At the Si and Ge of a channel, its barriers counted from H₂ in the gas were on average 0.33 eV too low (21%), and its energies to free an H atom 0.48 eV too high (18%). Some of the measured barriers count from H₂ dissolved in the oxide, which could move that first error by 0.1 eV (6%) either way. Those are all in Si, SiGe, SiC or SiO₂, and no other material's, passivant's or step's energy was checked. This stack's HSE06 barrier for holes from InP into amorphous HfO₂, as a mean over its interfaces, is 0.15 eV (8%) under one laboratory's measurement. This stack's HSE06 barrier for electrons from the valence edge of InP into amorphous HfO₂, as a mean over its interfaces, is 0.01 eV (0%) over one laboratory's measurement. In 162 cases drawn at random, a wider search from another seed found a top over 0.1 eV lower in r²SCAN for 11, by up to 1.05 eV (65% of its barrier). In 124 cases, VASP's r²SCAN barrier on the same structures differed by 0.01 eV on average (0.9%).", "notes": ["In HSE06 the program warned that an end may lie above its minimum, which would make the barrier from it too low.", "In HSE06 the path passes a well of at least 0.26 eV, so it is more than one step, and only one of its tops was climbed.", "In HSE06 the path dips at least 0.26 eV under its start on that side of the top, so the barrier from that dip is higher.", "In r²SCAN the path passes a well of at least 0.21 eV, so it is more than one step, and only one of its tops was climbed.", "In r²SCAN another route's end, with the products placed otherwise, lies 0.37 eV under this one's, so the barrier from there is that much higher."], "conventions": "The reaction energy is the end's less the start's. Each is this route's own local minimum, with the reactants or the products side by side, and their lowest form can lie well under it. Atoms keep their numbers in the clean stack, but for added ones and the site's own H, which follow those, and z runs across the layers. Each near atom is given in one periodic image, so a bond may cross the cell's edge. An IAO charge is an atom's charge in our DFT code's intrinsic atomic orbitals. This thin cell's gap is wider than the bulk's, so it can hold a carrier on atoms that it would leave in a thick layer.", "bonds_in_HSE06": {"broken": ["In2–O105", "In6–H222", "In7–P15", "O106–Hf219"], "formed": ["In2–O106", "In6–P15", "In7–H222", "P15–H222"]}, "barrier_eV": {"HSE06": 0.06, "HISS": 0.17, "r²SCAN": 0.05}, "reverse_barrier_eV": {"HSE06": 0.46, "HISS": 0.58, "r²SCAN": 0.39}, "reaction_energy_eV": {"HSE06": -0.4, "HISS": -0.41, "r²SCAN": -0.34}, "eV over the neutral passivated site alone and a hole at the valence edge of InP": {"start": {"HSE06": 0.08, "HISS": -0.07, "r²SCAN": 0.3}, "top": {"HSE06": 0.14, "HISS": 0.1, "r²SCAN": 0.35}, "end": {"HSE06": -0.32, "HISS": -0.48, "r²SCAN": -0.04}}, "agreement_of_the_functionals": {"spread_of_the_barrier": "0.12 eV, where HSE06's barrier is 0.06 eV", "all_give_the_reaction_energy_one_sign": true}, "paths": {"HSE06": {"distance_along_it_angstrom": [0.0, 1.39, 2.92, 3.8, 4.7, 5.74, 6.73], "uncorrected_energy_eV": [0.0, -0.26, 0.06, -0.18, -0.17, -0.26, -0.38], "lengths_angstrom": {"In2–O105": [2.25, 2.26, 2.25, 2.3, 2.47, 2.62, 2.62], "In2–O106": [3.15, 3.13, 3.15, 2.99, 2.29, 2.23, 2.24], "In6–P15": [2.93, 3.41, 2.78, 2.54, 2.54, 2.5, 2.51], "In6–H222": [1.76, 2.09, 2.48, 2.74, 2.68, 2.91, 3.15], "In7–P15": [2.62, 2.61, 2.65, 2.7, 2.72, 3.25, 3.5], "In7–H222": [3.74, 3.15, 2.75, 2.75, 2.71, 2.39, 2.15], "P15–H222": [2.37, 1.45, 1.43, 1.45, 1.44, 1.42, 1.44], "O106–Hf219": [2.3, 2.32, 2.3, 2.4, 3.01, 3.09, 3.09]}}, "r²SCAN": {"distance_along_it_angstrom": [0.0, 0.71, 1.86, 3.15, 4.15, 5.27, 6.52], "uncorrected_energy_eV": [0.0, 0.05, -0.2, 0.01, -0.17, -0.13, -0.32], "lengths_angstrom": {"In2–O105": [2.25, 2.26, 2.25, 2.25, 2.35, 2.57, 2.59], "In2–O106": [3.13, 3.12, 3.15, 3.14, 2.52, 2.25, 2.25], "In6–P15": [2.85, 3.19, 3.39, 2.69, 2.54, 2.51, 2.51], "In6–H222": [1.78, 1.76, 2.12, 2.52, 2.72, 2.87, 3.17], "In7–P15": [2.64, 2.6, 2.61, 2.67, 2.7, 3.06, 3.47], "In7–H222": [3.81, 3.52, 3.05, 2.75, 2.75, 2.45, 2.11], "P15–H222": [2.46, 2.01, 1.44, 1.44, 1.45, 1.42, 1.45], "O106–Hf219": [2.3, 2.31, 2.3, 2.29, 2.76, 3.06, 3.06]}}}, "hydrogen's_vibrations_in_r²SCAN": {"moving_atoms_with_all_others_held": ["H222"], "harmonic_modes_per_cm": {"start": [311, 516, 1463], "top": ["386i", 433, 1517], "end": [466, 618, 1907]}, "zero_point_energy_to_add_eV": {"barrier": {"H": -0.021, "D": -0.015}, "reverse_barrier": {"H": -0.065, "D": -0.046}, "reaction_energy": {"H": 0.043, "D": 0.031}}}, "rates": {"about": "Estimates as (kT/h) exp(−barrier/kT), with any zero-point term above, and with no entropy or tunnelling. They are for atoms that already lie as at that end, so the supply of a reactant isn't in them. A barrier under 0.15 eV has none, nor has a path with no top between its ends, or an end that is held or that lies over a dip. The isotope ratio is from the harmonic partition functions of the modes above. An error of 0.1 eV is a factor of 18 at 125 °C, and of 6 at 400 °C.", "reverse at 125 °C": {"log10_per_second": {"HSE06": 7.9, "HISS": 6.4, "r²SCAN": 8.8}, "spread_in_decades": 2.4, "rate_over_that_with_D_for_every_moving_H": 1.9}, "reverse at 400 °C": {"log10_per_second": {"HSE06": 10.2, "HISS": 9.3, "r²SCAN": 10.7}, "spread_in_decades": 1.4, "rate_over_that_with_D_for_every_moving_H": 1.6}}, "electrons_in_HSE06": {"gap of InP, eV": 1.32, "start": {"iao_charges": {"H222": -0.1, "In6": 0.69, "In7": 0.82, "P15": -0.24}, "hirshfeld_spins": {"P15": 0.52, "H222": 0.14, "In6": 0.09}, "localised orbitals over the valence edge of InP": [{"eV": -0.7, "spin": "up", "filling": 1.0, "largest_shares": {"P15": 0.21, "H222": 0.09, "P28": 0.06, "P12": 0.03}}, {"eV": 0.93, "spin": "down", "filling": 0.0, "largest_shares": {"P15": 0.42, "H222": 0.17}}]}, "top": {"iao_charges": {"H222": 0.04, "In6": 0.56, "In7": 0.81, "P15": -0.2}, "hirshfeld_spins": {"In6": 0.29, "In24": 0.1, "P14": 0.1, "P15": 0.07}, "localised orbitals over the valence edge of InP": [{"eV": 0.92, "spin": "up", "filling": 1.0, "largest_shares": {"In6": 0.24, "P15": 0.1, "P14": 0.09, "In24": 0.09}}, {"eV": 1.73, "spin": "down", "filling": 0.0, "largest_shares": {"In6": 0.16, "In24": 0.14, "P15": 0.08, "H222": 0.07}}]}, "end": {"iao_charges": {"H222": 0.0, "In6": 0.77, "In7": 0.61, "P15": -0.17}, "hirshfeld_spins": {"In7": 0.41, "P12": 0.15, "P15": 0.11}, "localised orbitals over the valence edge of InP": [{"eV": 0.89, "spin": "up", "filling": 1.0, "largest_shares": {"In7": 0.29, "P12": 0.17, "H222": 0.14, "P15": 0.08}}, {"eV": 2.25, "spin": "down", "filling": 0.0, "largest_shares": {"In7": 0.14, "P12": 0.08, "H222": 0.07, "In8": 0.05}}]}}, "ends_in_HSE06": {"start": [{"atom": "H222", "bonds_angstrom": {"In6": 1.763}}, {"atom": "In6", "bonds_angstrom": {"H222": 1.763, "O103": 2.125, "O171": 2.171, "P14": 2.453}, "bond_angles_degrees": [77.0, 87.4, 106.3, 113.4, 114.3, 132.2]}, {"atom": "In7", "bonds_angstrom": {"O111": 2.113, "O102": 2.138, "P12": 2.531, "P15": 2.623}, "bond_angles_degrees": [75.9, 97.5, 104.8, 108.3, 110.0, 144.2]}, {"atom": "P15", "bonds_angstrom": {"In24": 2.572, "In21": 2.605, "In7": 2.623}, "bond_angles_degrees": [109.2, 111.2, 118.7]}], "end": [{"atom": "H222", "bonds_angstrom": {"P15": 1.437, "In7": 2.15}, "bond_angles_degrees": [154.6]}, {"atom": "In6", "bonds_angstrom": {"O103": 2.098, "O171": 2.098, "P14": 2.431, "P15": 2.513}, "bond_angles_degrees": [78.7, 97.1, 105.9, 108.1, 126.5, 142.6]}, {"atom": "In7", "bonds_angstrom": {"H222": 2.15, "O111": 2.19, "O102": 2.225, "O190": 2.276, "P12": 2.566}}, {"atom": "P15", "bonds_angstrom": {"H222": 1.437, "In6": 2.513, "In24": 2.581, "In21": 2.598}, "bond_angles_degrees": [100.4, 102.1, 106.4, 108.7, 116.4, 121.1]}]}, "near_atoms_in_HSE06_angstrom": {"start": {"H222": [2.17, -0.91, -0.3], "P15": [0.38, -1.07, 1.25], "In6": [2.27, 0.82, 0.02], "O103": [0.95, 2.0, -1.15], "In7": [-1.32, -2.26, -0.36], "O102": [-2.6, -0.58, -0.69], "In21": [-0.9, 0.61, 2.76], "O111": [-0.93, -1.7, -2.36], "In5": [-0.68, 3.2, -0.64], "Hf169": [-2.36, -0.06, -2.66], "O164": [2.17, -0.11, -3.2], "In2": [-3.81, 0.5, 0.59], "Hf218": [1.96, 1.82, -2.9], "In24": [2.0, -2.52, 2.63], "O171": [3.57, 1.64, -1.5], "P14": [3.54, 2.12, 1.67], "P12": [-2.54, -3.92, 1.11], "O190": [-1.6, -4.34, -1.79], "In22": [1.88, 3.62, 2.84], "O138": [-3.31, -1.77, -3.32], "O107": [4.73, -1.05, -1.58], "O106": [-4.35, 0.87, -2.49], "O202": [0.21, -3.68, -3.67], "Hf204": [-2.04, -3.34, -3.69], "P16": [3.52, -3.98, 1.11], "O105": [-5.25, 1.99, -0.29], "Hf184": [5.41, 0.86, -1.78], "In3": [5.17, -2.63, -0.28], "In4": [-3.74, -4.99, -0.95], "Hf219": [-5.03, 1.73, -4.52]}, "top, those over 0.1 Å from the start": {"H222": [0.0, 0.0, 0.0], "P15": [0.37, -0.94, 1.01], "In6": [2.37, 0.75, 0.07], "In7": [-1.37, -2.36, -0.39], "P14": [3.61, 2.19, 1.68]}, "end, those over 0.1 Å from the start": {"H222": [0.34, -1.26, 0.36], "P15": [0.95, -0.52, 1.43], "In6": [2.27, 1.23, 0.2], "O103": [0.92, 2.12, -1.14], "In7": [-1.06, -2.65, -0.5], "O102": [-2.2, -0.74, -0.62], "In21": [-0.91, 0.74, 2.74], "O111": [-0.92, -1.81, -2.52], "Hf169": [-2.26, -0.16, -2.57], "In2": [-3.7, 0.33, 0.3], "Hf218": [1.85, 1.73, -2.91], "In24": [2.14, -2.44, 2.69], "O171": [3.49, 1.52, -1.48], "P14": [3.68, 2.38, 1.81], "In22": [1.87, 3.74, 2.92], "O106": [-4.24, 0.63, -1.85], "O202": [0.24, -3.76, -3.73], "O105": [-5.42, 2.22, -0.3], "Hf184": [5.39, 0.83, -1.68], "Hf219": [-5.11, 1.76, -4.59]}}, "other_routes_in_r²SCAN": ["Its top lies 0.08 eV over the given one's."], "run_times": ["r²SCAN relaxation in our DFT code (221 atoms): 172 s on 16 vCPUs (AMD EPYC).", "r²SCAN single point with a search for lower states in our DFT code, 4 runs (221 atoms): 195 to 272 s each on 32 vCPUs (AMD EPYC, Intel Xeon).", "sketches of the reaction's routes from a model of springs: 4 s on 2 vCPUs (AMD EPYC).", "searches for saddles and their ends with a learned potential, and not DFT (221 atoms): 57 s on one shared H100.", "r²SCAN single point in our DFT code, 4 runs (221 atoms): 262 to 513 s each on 16 vCPUs (AMD EPYC 9755).", "r²SCAN relaxation of a reaction's end in our DFT code, 10 runs (221 atoms): 229 to 1,039 s each on 16 vCPUs (AMD EPYC, Intel Xeon).", "r²SCAN elastic band in our DFT code, 3 runs (221 atoms): 2,130 to 4,193 s each on 32 vCPUs (AMD EPYC, AMD EPYC 9755).", "HSE06 relaxation in our DFT code (221 atoms): 416 s on 32 vCPUs (AMD EPYC).", "HSE06 single point with a search for lower states in our DFT code (221 atoms): 71 s on one H200.", "HSE06 relaxation of a reaction's end in our DFT code, 2 runs (221 atoms): 632 to 1,979 s each on 32 vCPUs (AMD EPYC, Intel Xeon).", "HSE06 elastic band in our DFT code (221 atoms): 470 s on one H100.", "HSE06 single point with a search for lower states in our DFT code, 3 runs (221 atoms): 64 to 173 s each on one H100.", "HISS single point with a search for lower states in our DFT code, 3 runs (221 atoms): 76 to 165 s each on one H100.", "HISS single point with a search for lower states in our DFT code (221 atoms): 102 s on one H200.", "r²SCAN displacements of hydrogen in our DFT code, 3 runs (221 atoms): 568 to 768 s each on 16 vCPUs (AMD EPYC, Intel Xeon)."]}